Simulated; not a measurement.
{"film": "amorphous In–Ga oxide (In:Ga = 3:1)", "defect": "one H in an oxygen vacancy", "method": "Plane-wave PAW DFT in VASP 6.6.1, with the potentials In_d, Ga_d_GW, Zn, O and H, at 450 eV, in a periodic amorphous cell of about 72 metal atoms, made self-consistent at the one k-point (¼, ¼, ¼). Each run begins with a rough one in PBEsol, which in a charged cell gives a BRMIX warning, as it starts from neutral atoms. Every run is a single point at a structure that r²SCAN relaxed in our DFT code, in a cell that a learned potential had quenched. A defect's structure is a minimum from a search about one site. It needn't be the lowest there, nor its charge the stable one. The cell has one defect for about 100 O, and a uniform background cancels any charge. Its O are matched to the perfect film's by the least movement, which also names any vacant site, and a distance from the defect is from the nearest of that site and its H. r²SCAN and LAK are meta-GGAs, and HSE06 is a screened hybrid. A hyperfine coupling, as ESR or ENDOR sees it, is between the cell's one unpaired electron and a nucleus, with the atoms at rest, scalar relativity and no spin–orbit coupling. It has an isotropic (Fermi contact) part and a dipolar one, and its principal values include both. The core's polarisation is included for O, and left out for the metals. The nuclear g-factors are 5.586 for ¹H, −0.758 for ¹⁷O, 1.231 for ¹¹⁵In, 1.344 for ⁶⁹Ga and 0.350 for ⁶⁷Zn, from PySCF's table. An atom's spin is that within its own sphere, so the atoms' spins add up to less than one, and H's small sphere holds only about 37% of a neutral H atom's. The spread is the share of the atoms over which the spin lies, by the participation ratio of their spins' sizes. The pattern's standard deviation is that in field of all the ESR lines together, resolved splittings included, from the couplings of all the cell's In, Ga and H, taken as those isotopes, over all directions, at a g of 2 and in a much greater field. It isn't one line's width, and where one nucleus gives most of it, ESR may see separate lines. In, Ga and Zn count as bonded to O within 2.65, 2.35 and 2.5 Å, and to H within 2.45, 2.2 and 2.25, and H to O within 1.3.", "film's_making": "The film is modelled by 8 cubic, periodic and stoichiometric cells of 180 atoms, with no surface and no hydrogen of their own. A learned potential cooled each from a melt, at 10 K/ps from 1,900 to 700 K, at no pressure. r²SCAN relaxed the cells to zero pressure, though a cube keeps a shear stress of about 1 GPa, and aged them: it put a vacancy (neutral, and +2) or a proton at each O, or a hydride beside each metal atom, relaxed, undid that and relaxed again, and kept any form that was over 0.04 eV lower with no O–O or metal–metal bond. A wider search can still find lower ones. A sputtered or ALD film isn't made so, and its structure may differ.", "known_errors": "Such a form is almost never the stable one, and many sites have none. Of about 2,100, 99% lay over the mean of the two neighbouring charges in HSE06, and a neutral H atom by 1.7 to 3.2 eV. In eight small radicals in r²SCAN, each element's largest principal values were on average within 3% of those of PySCF with all electrons. In another, whose spin lies in a p orbital of O, r²SCAN's isotropic part there was 50% too large, and HSE06's 4%. At a Zn with spin in its d shell, the core's term that is left out can exceed the isotropic coupling. In six defects' cells in r²SCAN, four k-points moved the largest isotropic coupling by at most 3%, though in three the gap closed, so a larger cell, which wasn't tried, might not hold the electron so. LAK's and HSE06's values are at r²SCAN's structure, and would differ at their own. No second code has repeated a film.", "lab_check": "Against the largest principal values at ten nuclei, of interstitial Zn in ZnSe, H in CaF₂, muonium in MgO and the radicals ZnH, GaO and InO, HSE06's median miss was 5%, with eight within 30%, which passes our bars of 15% and three quarters. r²SCAN's was 5%, and LAK's 6%. But the only Ga and In among them, in GaO and InO, were 46 and 68% too small in HSE06, 30 and 44% in r²SCAN, and 10 and 12% in LAK. We found no measured coupling of a vacancy, or in a film.", "series": "Hyperfine couplings: single H atoms in oxygen vacancies in amorphous In–Ga oxide (In:Ga = 3:1)", "cell": {"name": "cell 3, site 144", "atoms_with_no_defect": "In54 Ga18 O108", "side_Å": 13.35, "film's_density_g/cm³": 6.51}, "charge": "0", "hydrogen_is": "H on metal", "metals_about_the_vacant_site_in_the_perfect_film": "In2Ga", "atoms_within_4_Å_of_the_defect_or_described_below,_by_their_numbers_in_this_cell,_xyz_in_Å": "the vacant site: -2.67 -0.61 -2.09; H 179: 0.00 0.00 0.00; Ga 60: 1.43 0.23 -0.85; In 40: -1.07 1.15 1.04; In 50: -3.30 -1.57 -0.43; In 37: -3.58 1.17 -1.32; O 112: 0.43 1.32 -1.99; O 131: 1.66 -1.75 0.37; O 177: -2.22 0.35 -4.34; O 86: 0.32 0.63 2.53; O 88: 2.67 0.97 0.34; O 162: -2.72 -0.11 0.95; O 75: -1.84 2.32 -0.59; O 174: -2.83 -3.47 -0.95; O 107: -1.74 -2.67 -4.19; O 81: -5.58 0.54 -1.78; Ga 59: 0.46 -3.19 0.11; In 22: 2.10 -0.74 2.38; O 105: -5.28 -2.24 -0.84; O 103: -5.29 -2.01 -3.61; O 165: 2.57 -0.66 -2.09; In 3: -0.21 0.84 -3.90; O 74: -0.03 -2.95 -1.67; O 90: -0.93 -3.10 1.28; In 38: -1.72 -3.96 -2.56; O 121: -4.09 2.57 -2.89; Ga 71: -0.64 3.10 -1.82; In 10: -3.76 -2.91 -4.78; O 151: -1.83 2.74 2.17; O 161: 0.54 -1.97 3.38; Ga 54: -2.48 -0.36 -6.03; O 93: -1.15 2.74 -3.60; In 24: -3.18 2.29 -4.79; In 31: -3.82 -0.83 2.68; In 39: -6.17 1.92 -3.21", "about_this_form": ["A wider search in r²SCAN has since found a lower form at this site and charge."], "electrons": "one more than O²⁻, OH⁻, H⁻ and H₂ need", "energy_over_the_mean_of_the_two_neighbouring_charges'_forms_in_HSE06_in_dft,_which_is_positive_if_this_form_is_never_the_stable_one_eV": 1.31, "spin's_spread": {"r²SCAN": 0.04, "LAK": 0.039, "HSE06": 0.037}, "atom_with_the_most_spin_in_its_sphere": {"r²SCAN": "In 37", "LAK": "In 37", "HSE06": "In 37"}, "nuclei,_which_are_any_H_and_the_atoms_with_the_most_spin_or_contact_density": [{"nucleus": "¹H of atom 179", "neighbours_(and_how_many_O_each_metal_has)": "Ga at 1.68 Å (4 O), In at 1.88 Å (4 O); nearest O at 2.43 and 2.44 Å", "spin_in_s,_p_and_d": {"r²SCAN": "0.003 0.000 0.000", "LAK": "0.003 0.000 0.000", "HSE06": "0.002 0.000 0.000"}, "isotropic_coupling_MHz": {"r²SCAN": 12.1, "LAK": 10.1, "HSE06": 9.5}, "principal_values_MHz": {"r²SCAN": [10.8, 11.0, 14.6], "LAK": [8.8, 9.0, 12.6], "HSE06": [8.1, 8.3, 12.1]}}, {"nucleus": "¹¹⁵In of atom 37", "neighbours": "O at 2.11, 2.14, 2.16 and 2.21 Å; nearest metal In at 2.90 Å", "from_the_defect_Å": 2.14, "in_the_perfect_film": "O at 2.11, 2.12, 2.16, 2.21, 2.26 and 2.43 Å; nearest metal In at 3.09 Å", "moved_from_there_Å": 0.13, "spin_in_s,_p_and_d": {"r²SCAN": "0.083 0.063 0.009", "LAK": "0.089 0.071 0.006", "HSE06": "0.097 0.064 0.010"}, "isotropic_coupling_MHz": {"r²SCAN": 2528, "LAK": 2520, "HSE06": 2695}, "principal_values_MHz": {"r²SCAN": [2459, 2463, 2663], "LAK": [2446, 2449, 2667], "HSE06": [2620, 2623, 2840]}}, {"nucleus": "¹⁷O of atom 162", "neighbours_(and_how_many_O_each_metal_has)": "In at 2.08 Å (4 O), In at 2.09 Å (4 O), In at 2.18 Å (6 O)", "from_the_defect_Å": 2.89, "in_the_perfect_film": "In at 2.07 Å (5 O), In at 2.10 Å (5 O), In at 2.43 Å (6 O), In at 2.43 Å (6 O)", "moved_from_there_Å": 0.25, "spin_in_s,_p_and_d": {"r²SCAN": "0.011 0.130 0.000", "LAK": "0.011 0.131 0.000", "HSE06": "0.012 0.132 0.000"}, "isotropic_coupling_MHz": {"r²SCAN": -98, "LAK": -102, "HSE06": -99}, "principal_values_MHz": {"r²SCAN": [-72, -73, -148], "LAK": [-79, -80, -149], "HSE06": [-73, -74, -152]}}, {"nucleus": "¹¹⁵In of atom 50", "neighbours": "O at 2.03, 2.09, 2.13 and 2.24 Å; nearest metal In at 2.90 Å", "from_the_defect_Å": 2.02, "in_the_perfect_film": "O at 2.03, 2.07, 2.13, 2.20 and 2.25 Å; nearest metal In at 3.04 Å", "moved_from_there_Å": 0.37, "spin_in_s,_p_and_d": {"r²SCAN": "0.048 0.052 0.014", "LAK": "0.050 0.058 0.012", "HSE06": "0.054 0.052 0.015"}, "isotropic_coupling_MHz": {"r²SCAN": 1443, "LAK": 1433, "HSE06": 1489}, "principal_values_MHz": {"r²SCAN": [1376, 1384, 1569], "LAK": [1362, 1367, 1570], "HSE06": [1419, 1424, 1623]}}, {"nucleus": "¹⁷O of atom 81", "neighbours_(and_how_many_O_each_metal_has)": "In at 2.06 Å (6 O), In at 2.07 Å (6 O), In at 2.14 Å (4 O)", "from_the_defect_Å": 3.14, "in_the_perfect_film": "In at 2.04 Å (6 O), In at 2.07 Å (6 O), In at 2.12 Å (6 O)", "moved_from_there_Å": 0.11, "spin_in_s,_p_and_d": {"r²SCAN": "0.007 0.080 0.000", "LAK": "0.007 0.081 0.000", "HSE06": "0.007 0.078 0.000"}, "isotropic_coupling_MHz": {"r²SCAN": -58.6, "LAK": -61.1, "HSE06": -59.5}, "principal_values_MHz": {"r²SCAN": [-43.3, -43.3, -89.2], "LAK": [-46.6, -47.0, -89.8], "HSE06": [-44.3, -44.3, -89.9]}}, {"nucleus": "¹¹⁵In of atom 31", "neighbours": "O at 2.09, 2.14, 2.14, 2.18, 2.19 and 2.47 Å; nearest metal In at 3.24 Å", "from_the_defect_Å": 4.74, "in_the_perfect_film": "O at 2.13, 2.15, 2.16, 2.18, 2.24 and 2.43 Å; nearest metal In at 3.27 Å", "moved_from_there_Å": 0.16, "spin_in_s,_p_and_d": {"r²SCAN": "0.002 0.001 0.002", "LAK": "0.002 0.001 0.001", "HSE06": "0.002 0.001 0.001"}, "isotropic_coupling_MHz": {"r²SCAN": 60.5, "LAK": 52.1, "HSE06": 48.5}, "principal_values_MHz": {"r²SCAN": [57.3, 58.1, 66.1], "LAK": [48.9, 49.6, 57.9], "HSE06": [45.3, 45.9, 54.2]}}, {"nucleus": "¹¹⁵In of atom 39", "neighbours": "O at 2.07, 2.13, 2.15, 2.21, 2.27 and 2.43 Å; nearest metal Ga at 2.94 Å", "from_the_defect_Å": 4.46, "in_the_perfect_film": "O at 2.07, 2.12, 2.20, 2.22, 2.25 and 2.40 Å; nearest metal Ga at 2.91 Å", "moved_from_there_Å": 0.09, "spin_in_s,_p_and_d": {"r²SCAN": "0.001 0.000 0.001", "LAK": "0.001 0.000 0.001", "HSE06": "0.001 0.000 0.001"}, "isotropic_coupling_MHz": {"r²SCAN": 45.1, "LAK": 34.4, "HSE06": 39.9}, "principal_values_MHz": {"r²SCAN": [43.4, 44.0, 47.9], "LAK": [32.8, 33.2, 37.3], "HSE06": [38.2, 38.7, 42.7]}}], "ESR_pattern's_standard_deviation_mT": {"whole": {"r²SCAN": 299.2, "LAK": 297.9, "HSE06": 316.3}, "without_the_nucleus_that_adds_most": {"r²SCAN": 148.7, "LAK": 147.5, "HSE06": 153.3}}, "run_times": ["r²SCAN single point with spin, and hyperfine couplings, in VASP (180 atoms): 1,566 s on 16 vCPUs (Intel Xeon).", "LAK single point with spin, and hyperfine couplings, in VASP (180 atoms): 3,472 s on 16 vCPUs (AMD EPYC).", "HSE06 single point with spin, and hyperfine couplings, in VASP (180 atoms): 3,221 s on 32 vCPUs (Intel Xeon)."]}